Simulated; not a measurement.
{"material": "Si₀.₄₃₇₅Ge₀.₅₆₂₅/Si₀.₀₃₁₂₅Ge₀.₉₆₈₇₅ on Si(001)", "family": "junctions of silicon, germanium and tin", "design": {"substrate": "Si", "face": "001", "first": "Si0.4375Ge0.5625", "second": "Si0.03125Ge0.96875"}, "junction": "Si₀.₄₃₇₅Ge₀.₅₆₂₅/Si₀.₀₃₁₂₅Ge₀.₉₆₈₇₅ on Si(001)", "substrate": "Si", "face": "001", "method": "VASP. Each layer is strained to the substrate's lattice and relaxed in r²SCAN+rVV10. Its band edges are HSE06's, plus the shift that spin–orbit coupling gives the valence edge in r²SCAN. A superlattice of the two, relaxed in r²SCAN, lines them up. An alloy's conduction edge is the centre of its lowest unfolded valley. Its valence edge comes from the centre of its cell's three top levels, split again by the standard three-band formula, with its parents' calculated splitting under this strain and the cell's own strength of spin–orbit coupling.", "check_against_measurements": {"summary": "Against 19 measured junctions on (001), the barrier for holes missed by 0.10 eV on average, which passed narrowly. Most were measured by only one laboratory each, 17 have pure silicon as one side, and only three differ in tin, by up to 10%. The four barriers for electrons all join silicon to alloys with at most 35% germanium, so those in germanium-rich or tin alloys are unchecked, as are junctions of germanium with its tin alloys, the (110) face and the gaps.", "properties": {"barrier for holes": {"bar": "met", "least_change_taken_as_resolved": "0.2 eV"}, "barrier for electrons": {"bar": "missed, with only four measured junctions against the six needed, though those were 0.05 eV off on average", "least_change_taken_as_resolved": "0.2 eV"}}}, "limits": "The atoms are at rest and the interfaces abrupt. Each layer is taken as coherent and uniform, whether or not it could be grown so. This method's gaps are mostly too small, by up to about 0.3 eV in cubic III–V compounds, 0.5 in cubic II–VI ones and 0.9 in ZnO, so it can close a narrow gap that is really open. Against the centre of the top levels in cells of 256 atoms, in r²SCAN without spin–orbit coupling, an alloy's valence edge was mostly within 0.04 eV, but up to 0.12 too low in alloys of very unlike anions, whose highest, partly localised level lay up to 0.18 above it. The small cell also mixes the valleys, so the conduction edge can lie 0.3 eV above the cell's lowest level, and is then uncertain by about 0.1.", "definition": "A barrier is the step in energy that a carrier meets in passing from the first layer into the second, as the mean of the superlattice's two interfaces. For electrons it is the second layer's conduction edge less the first's, and for holes the first layer's valence edge less the second's.", "barriers_eV": {"HSE06": {"electrons": 0.178, "holes": -0.4}, "HSE06 with spin–orbit coupling": {"electrons": 0.178, "holes": -0.429}}, "alignment_as_calculated": "of type II, with electrons in the first layer and holes in the second, whose edges lie 0.30 eV apart, though its smaller barrier is near enough to zero for the method's error to change the type", "first_layer": {"material": "Si0.4375Ge0.5625", "cell": "one special quasirandom structure of 32 atoms", "unstrained_a_by_Vegards_law_A": 5.555, "mean_strain_in_plane_percent": -2.21, "strain_along_growth_axis_percent": 1.36, "mean_tensile_stress_in_plane_GPa": -3.6, "mean_bond_lengths_A": {"Ge–Ge": 2.417, "Si–Ge": 2.376, "Si–Si": 2.338}, "band_gap_eV": {"HSE06": 0.798, "HSE06 with spin–orbit coupling": 0.733}, "HSE06_valleys_above_conduction_edge_eV": {"Δ": [0.0, 0.0, 0.31], "X": [0.14, 0.14, 0.43], "L": [0.56, 0.58, 0.57, 0.54], "Γ": [1.69]}, "splitting_of_top_two_valence_bands_from_its_parents_under_this_strain_eV": 0.1, "small_cells_own_highest_level_above_the_valence_edge_eV": 0.002, "structure_before_relaxing": {"cell_A": [[7.682, 0.0, 0.0], [0.0, 7.682, 0.0], [0.0, 0.0, 11.346]], "symbols": ["Si", "Ge", "Ge", "Si", "Si", "Si", "Ge", "Si", "Ge", "Ge", "Si", "Si", "Ge", "Ge", "Si", "Ge", "Ge", "Si", "Ge", "Si", "Ge", "Si", "Ge", "Ge", "Ge", "Ge", "Si", "Ge", "Ge", "Si", "Si", "Ge"], "positions_A": [[0.0, 0.0, 0.709], [1.92, 0.0, 2.127], [1.92, 1.92, 3.546], [0.0, 1.92, 4.964], [0.0, 0.0, 6.382], [1.92, 0.0, 7.801], [1.92, 1.92, 9.219], [0.0, 1.92, 10.637], [0.0, 3.841, 0.709], [1.92, 3.841, 2.127], [1.92, 5.762, 3.546], [0.0, 5.762, 4.964], [0.0, 3.841, 6.382], [1.92, 3.841, 7.801], [1.92, 5.762, 9.219], [0.0, 5.762, 10.637], [3.841, 0.0, 0.709], [5.762, 0.0, 2.127], [5.762, 1.92, 3.546], [3.841, 1.92, 4.964], [3.841, 0.0, 6.382], [5.762, 0.0, 7.801], [5.762, 1.92, 9.219], [3.841, 1.92, 10.637], [3.841, 3.841, 0.709], [5.762, 3.841, 2.127], [5.762, 5.762, 3.546], [3.841, 5.762, 4.964], [3.841, 3.841, 6.382], [5.762, 3.841, 7.801], [5.762, 5.762, 9.219], [3.841, 5.762, 10.637]]}, "structure_after_relaxing": {"cell_A": [[7.682, 0.0, 0.0], [0.0, 7.682, 0.0], [0.0, 0.0, 11.261]], "symbols": ["Si", "Ge", "Ge", "Si", "Si", "Si", "Ge", "Si", "Ge", "Ge", "Si", "Si", "Ge", "Ge", "Si", "Ge", "Ge", "Si", "Ge", "Si", "Ge", "Si", "Ge", "Ge", "Ge", "Ge", "Si", "Ge", "Ge", "Si", "Si", "Ge"], "positions_A": [[-0.029, 0.014, 0.704], [1.887, -0.02, 2.116], [1.914, 1.913, 3.576], [-0.008, 1.889, 4.97], [-0.001, -0.014, 6.335], [1.888, -0.023, 7.725], [1.882, 1.88, 9.151], [-0.01, 1.889, 10.579], [-0.0, 3.828, 0.676], [1.908, 3.864, 2.146], [1.884, 5.773, 3.544], [-0.007, 5.795, 4.918], [-0.03, 3.855, 6.305], [1.909, 3.861, 7.751], [1.911, 5.796, 9.122], [-0.007, 5.797, 10.524], [3.871, -0.016, 0.732], [5.795, -0.022, 2.117], [5.769, 1.88, 3.547], [3.85, 1.906, 4.947], [3.841, 0.012, 6.363], [5.793, -0.021, 7.725], [5.8, 1.914, 9.122], [3.849, 1.909, 10.552], [3.841, 3.858, 0.704], [5.774, 3.862, 2.145], [5.799, 5.797, 3.519], [3.848, 5.773, 4.888], [3.872, 3.826, 6.334], [5.775, 3.863, 7.749], [5.771, 5.77, 9.097], [3.848, 5.775, 10.494]]}}, "second_layer": {"material": "Si0.03125Ge0.96875", "cell": "one special quasirandom structure of 32 atoms", "unstrained_a_by_Vegards_law_A": 5.643, "mean_strain_in_plane_percent": -3.74, "strain_along_growth_axis_percent": 2.74, "mean_tensile_stress_in_plane_GPa": -6.2, "mean_bond_lengths_A": {"Ge–Ge": 2.409, "Si–Ge": 2.37}, "band_gap_eV": {"HSE06": 0.576, "HSE06 with spin–orbit coupling": 0.483}, "HSE06_valleys_above_conduction_edge_eV": {"Δ": [0.0, 0.0, 0.64], "L": [0.15, 0.15, 0.15, 0.15], "X": [0.2, 0.2, 0.77], "Γ": [0.69]}, "splitting_of_top_two_valence_bands_from_its_parents_under_this_strain_eV": 0.153, "small_cells_own_highest_level_above_the_valence_edge_eV": 0.008, "structure_before_relaxing": {"cell_A": [[7.682, 0.0, 0.0], [0.0, 7.682, 0.0], [0.0, 0.0, 11.698]], "symbols": ["Si", "Ge", "Ge", "Ge", "Ge", "Ge", "Ge", "Ge", "Ge", "Ge", "Ge", "Ge", "Ge", "Ge", "Ge", "Ge", "Ge", "Ge", "Ge", "Ge", "Ge", "Ge", "Ge", "Ge", "Ge", "Ge", "Ge", "Ge", "Ge", "Ge", "Ge", "Ge"], "positions_A": [[0.0, 0.0, 0.731], [1.92, 0.0, 2.193], [1.92, 1.92, 3.656], [0.0, 1.92, 5.118], [0.0, 0.0, 6.58], [1.92, 0.0, 8.042], [1.92, 1.92, 9.504], [0.0, 1.92, 10.967], [0.0, 3.841, 0.731], [1.92, 3.841, 2.193], [1.92, 5.762, 3.656], [0.0, 5.762, 5.118], [0.0, 3.841, 6.58], [1.92, 3.841, 8.042], [1.92, 5.762, 9.504], [0.0, 5.762, 10.967], [3.841, 0.0, 0.731], [5.762, 0.0, 2.193], [5.762, 1.92, 3.656], [3.841, 1.92, 5.118], [3.841, 0.0, 6.58], [5.762, 0.0, 8.042], [5.762, 1.92, 9.504], [3.841, 1.92, 10.967], [3.841, 3.841, 0.731], [5.762, 3.841, 2.193], [5.762, 5.762, 3.656], [3.841, 5.762, 5.118], [3.841, 3.841, 6.58], [5.762, 3.841, 8.042], [5.762, 5.762, 9.504], [3.841, 5.762, 10.967]]}, "structure_after_relaxing": {"cell_A": [[7.682, 0.0, 0.0], [0.0, 7.682, 0.0], [0.0, 0.0, 11.596]], "symbols": ["Si", "Ge", "Ge", "Ge", "Ge", "Ge", "Ge", "Ge", "Ge", "Ge", "Ge", "Ge", "Ge", "Ge", "Ge", "Ge", "Ge", "Ge", "Ge", "Ge", "Ge", "Ge", "Ge", "Ge", "Ge", "Ge", "Ge", "Ge", "Ge", "Ge", "Ge", "Ge"], "positions_A": [[-0.0, 0.0, 0.725], [1.894, -0.0, 2.15], [1.917, 1.915, 3.617], [0.0, 1.92, 5.072], [-0.0, -0.0, 6.522], [1.92, -0.0, 7.973], [1.915, 1.917, 9.428], [0.0, 1.894, 10.895], [0.0, 3.841, 0.725], [1.92, 3.841, 2.175], [1.917, 5.767, 3.617], [0.0, 5.762, 5.072], [-0.0, 3.841, 6.521], [1.916, 3.841, 7.978], [1.915, 5.765, 9.428], [0.0, 5.788, 10.895], [3.841, -0.0, 0.724], [5.788, -0.0, 2.15], [5.765, 1.915, 3.617], [3.841, 1.916, 5.067], [3.841, 0.0, 6.524], [5.762, -0.0, 7.973], [5.767, 1.917, 9.428], [3.841, 1.921, 10.87], [3.841, 3.841, 0.725], [5.762, 3.841, 2.175], [5.765, 5.767, 3.617], [3.841, 5.766, 5.067], [3.841, 3.841, 6.523], [5.766, 3.841, 7.978], [5.767, 5.765, 9.428], [3.841, 5.761, 10.87]]}}, "superlattice_before_relaxing": {"cell_A": [[7.682, 0.0, 0.0], [0.0, 7.682, 0.0], [0.0, 0.0, 34.285]], "symbols": ["Si", "Ge", "Ge", "Si", "Si", "Si", "Ge", "Si", "Ge", "Ge", "Si", "Si", "Ge", "Ge", "Si", "Ge", "Ge", "Si", "Ge", "Si", "Ge", "Si", "Ge", "Ge", "Ge", "Ge", "Si", "Ge", "Ge", "Si", "Si", "Ge", "Si", "Ge", "Ge", "Si", "Ge", "Ge", "Si", "Si", "Ge", "Si", "Ge", "Si", "Ge", "Ge", "Si", "Ge", "Si", "Ge", "Ge", "Ge", "Ge", "Ge", "Ge", "Ge", "Ge", "Ge", "Ge", "Ge", "Ge", "Ge", "Ge", "Ge", "Ge", "Ge", "Ge", "Ge", "Ge", "Ge", "Ge", "Ge", "Ge", "Ge", "Ge", "Ge", "Ge", "Ge", "Ge", "Ge", "Si", "Ge", "Ge", "Ge", "Ge", "Ge", "Ge", "Ge", "Ge", "Ge", "Ge", "Ge", "Ge", "Ge", "Ge", "Ge"], "positions_A": [[7.653, 0.014, 0.704], [1.887, 7.662, 2.116], [1.914, 1.913, 3.576], [7.674, 1.889, 4.97], [7.681, 7.668, 6.335], [1.888, 7.659, 7.725], [1.882, 1.88, 9.151], [7.672, 1.889, 10.579], [7.682, 3.828, 0.676], [1.908, 3.864, 2.146], [1.884, 5.773, 3.544], [7.675, 5.795, 4.918], [7.652, 3.855, 6.305], [1.909, 3.861, 7.751], [1.911, 5.796, 9.122], [7.675, 5.797, 10.524], [3.871, 7.666, 0.732], [5.795, 7.66, 2.117], [5.769, 1.88, 3.547], [3.85, 1.906, 4.947], [3.841, 0.012, 6.363], [5.793, 7.661, 7.725], [5.8, 1.914, 9.122], [3.849, 1.909, 10.552], [3.841, 3.858, 0.704], [5.774, 3.862, 2.145], [5.799, 5.797, 3.519], [3.848, 5.773, 4.888], [3.872, 3.826, 6.334], [5.775, 3.863, 7.749], [5.771, 5.77, 9.097], [3.848, 5.775, 10.494], [7.653, 0.014, 11.965], [1.887, 7.662, 13.377], [1.914, 1.913, 14.838], [7.674, 1.889, 16.231], [7.682, 3.828, 11.937], [1.908, 3.864, 13.407], [1.884, 5.773, 14.805], [7.675, 5.795, 16.179], [3.871, 7.666, 11.993], [5.795, 7.66, 13.378], [5.769, 1.88, 14.808], [3.85, 1.906, 16.208], [3.841, 3.858, 11.965], [5.774, 3.862, 13.407], [5.799, 5.797, 14.78], [3.848, 5.773, 16.149], [7.682, 0.0, 17.616], [1.894, 0.0, 19.042], [1.917, 1.915, 20.509], [0.0, 1.92, 21.963], [0.0, 0.0, 23.414], [1.92, 0.0, 24.865], [1.915, 1.917, 26.32], [0.0, 1.894, 27.786], [0.0, 3.841, 17.617], [1.92, 3.841, 19.067], [1.917, 5.767, 20.509], [0.0, 5.762, 21.963], [0.0, 3.841, 23.413], [1.916, 3.841, 24.869], [1.915, 5.765, 26.32], [0.0, 5.788, 27.786], [3.841, 0.0, 17.616], [5.788, 0.0, 19.042], [5.765, 1.915, 20.509], [3.841, 1.916, 21.959], [3.841, 0.0, 23.416], [5.762, 0.0, 24.865], [5.767, 1.917, 26.32], [3.841, 1.921, 27.761], [3.841, 3.841, 17.616], [5.762, 3.841, 19.067], [5.765, 5.767, 20.509], [3.841, 5.766, 21.959], [3.841, 3.841, 23.414], [5.766, 3.841, 24.869], [5.767, 5.765, 26.32], [3.841, 5.761, 27.761], [7.682, 0.0, 29.212], [1.894, 0.0, 30.638], [1.917, 1.915, 32.104], [0.0, 1.92, 33.559], [0.0, 3.841, 29.212], [1.92, 3.841, 30.662], [1.917, 5.767, 32.104], [0.0, 5.762, 33.559], [3.841, 0.0, 29.211], [5.788, 0.0, 30.638], [5.765, 1.915, 32.104], [3.841, 1.916, 33.555], [3.841, 3.841, 29.212], [5.762, 3.841, 30.662], [5.765, 5.767, 32.104], [3.841, 5.766, 33.555]]}, "superlattice_after_relaxing": {"cell_A": [[7.682, 0.0, 0.0], [0.0, 7.682, 0.0], [0.0, 0.0, 34.285]], "symbols": ["Si", "Ge", "Ge", "Si", "Si", "Si", "Ge", "Si", "Ge", "Ge", "Si", "Si", "Ge", "Ge", "Si", "Ge", "Ge", "Si", "Ge", "Si", "Ge", "Si", "Ge", "Ge", "Ge", "Ge", "Si", "Ge", "Ge", "Si", "Si", "Ge", "Si", "Ge", "Ge", "Si", "Ge", "Ge", "Si", "Si", "Ge", "Si", "Ge", "Si", "Ge", "Ge", "Si", "Ge", "Si", "Ge", "Ge", "Ge", "Ge", "Ge", "Ge", "Ge", "Ge", "Ge", "Ge", "Ge", "Ge", "Ge", "Ge", "Ge", "Ge", "Ge", "Ge", "Ge", "Ge", "Ge", "Ge", "Ge", "Ge", "Ge", "Ge", "Ge", "Ge", "Ge", "Ge", "Ge", "Si", "Ge", "Ge", "Ge", "Ge", "Ge", "Ge", "Ge", "Ge", "Ge", "Ge", "Ge", "Ge", "Ge", "Ge", "Ge"], "positions_A": [[7.659, -0.001, 0.716], [1.887, 7.664, 2.126], [1.915, 1.911, 3.589], [7.674, 1.888, 4.979], [7.68, 7.666, 6.34], [1.887, 7.657, 7.73], [1.881, 1.878, 9.157], [7.671, 1.887, 10.584], [7.681, 3.84, 0.697], [1.911, 3.861, 2.159], [1.887, 5.773, 3.552], [7.675, 5.795, 4.921], [7.651, 3.856, 6.31], [1.908, 3.86, 7.757], [1.911, 5.796, 9.127], [7.674, 5.798, 10.528], [3.866, 7.675, 0.731], [5.793, 7.662, 2.116], [5.769, 1.876, 3.557], [3.851, 1.906, 4.956], [3.841, 0.012, 6.371], [5.794, 7.66, 7.73], [5.801, 1.913, 9.125], [3.85, 1.908, 10.558], [3.84, 3.847, 0.708], [5.77, 3.858, 2.157], [5.796, 5.8, 3.522], [3.849, 5.774, 4.895], [3.873, 3.826, 6.341], [5.776, 3.863, 7.755], [5.771, 5.77, 9.1], [3.849, 5.775, 10.498], [7.651, 0.013, 11.971], [1.884, 7.661, 13.382], [1.913, 1.912, 14.84], [7.678, 1.892, 16.239], [7.682, 3.827, 11.939], [1.905, 3.866, 13.412], [1.879, 5.774, 14.813], [7.679, 5.792, 16.199], [3.873, 7.664, 12.001], [5.797, 7.659, 13.391], [5.771, 1.885, 14.818], [3.847, 1.91, 16.208], [3.841, 3.859, 11.971], [5.776, 3.863, 13.412], [5.805, 5.793, 14.794], [3.845, 5.773, 16.15], [7.682, -0.006, 17.599], [1.89, -0.002, 19.033], [1.915, 1.919, 20.493], [0.0, 1.922, 21.954], [0.001, 0.001, 23.406], [1.92, 0.001, 24.859], [1.915, 1.918, 26.315], [0.001, 1.895, 27.782], [-0.005, 3.849, 17.588], [1.919, 3.844, 19.043], [1.917, 5.765, 20.497], [0.001, 5.762, 21.954], [0.0, 3.842, 23.406], [1.916, 3.841, 24.863], [1.915, 5.765, 26.315], [0.001, 5.788, 27.783], [3.842, 0.015, 17.614], [5.792, -0.002, 19.034], [5.767, 1.918, 20.496], [3.841, 1.918, 21.946], [3.84, 0.001, 23.406], [5.762, 0.001, 24.859], [5.766, 1.919, 26.315], [3.84, 1.923, 27.758], [3.847, 3.828, 17.594], [5.763, 3.845, 19.052], [5.765, 5.766, 20.5], [3.841, 5.766, 21.95], [3.841, 3.841, 23.406], [5.766, 3.841, 24.863], [5.766, 5.765, 26.315], [3.84, 5.76, 27.759], [7.682, 0.001, 29.205], [1.892, 0.001, 30.629], [1.916, 1.904, 32.109], [-0.004, 1.886, 33.568], [0.001, 3.84, 29.211], [1.917, 3.84, 30.671], [1.911, 5.777, 32.103], [-0.004, 5.793, 33.567], [3.841, 0.001, 29.206], [5.789, 0.001, 30.629], [5.765, 1.91, 32.101], [3.844, 1.909, 33.555], [3.839, 3.84, 29.216], [5.765, 3.84, 30.663], [5.769, 5.772, 32.096], [3.844, 5.772, 33.54]]}, "run_times": ["r²SCAN+rVV10 relaxation of a strained layer in VASP, 2 runs (32 atoms): 1,274 to 2,670 s each on 16 vCPUs (AMD EPYC, Intel Xeon).", "r²SCAN and HSE06 levels of a strained layer in VASP, 2 runs (32 atoms): 2,419 to 4,366 s each on 16 vCPUs (AMD EPYC).", "r²SCAN levels of a strained layer, without and with spin–orbit coupling, in VASP, 2 runs (32 atoms): 696 to 833 s each on 16 vCPUs (AMD EPYC).", "r²SCAN relaxation of the superlattice in VASP (96 atoms): 558 s on 60 vCPUs (AMD EPYC)."]}